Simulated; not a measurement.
{"formula": "PbInGaF6", "space_group": "P312", "property": "Bader charges", "method": {"name": "r²SCAN, with Bader's analysis of the density", "program": "our DFT code", "known_error": "In our tests on over 100 crystals, our DFT code's and VASP's mean charges of an element differed by 0.01 e in the median, and by about 0.3 e at most, in perchlorates, where our DFT code's match a calculation with all the electrons."}, "notes": ["A Bader charge is not an oxidation state: in a salt it's usually smaller, and in an alloy it also counts how the atoms share the space.", "Our own script averages the atoms' charges, and gives any maximum of the density on a bond between two like atoms of a non-metal or metalloid to those atoms.", "The values leave out spin–orbit coupling.", "The remaining notes are on the crystal's structure and ground state.", "Without spin–orbit coupling, the gap in r²SCAN of a halide of Tl or Pb is typically about 10% too narrow.", "With spin–orbit coupling a gap in r²SCAN is usually too narrow, so it needn't be nearer the real one than the gap without."], "values": {"mean_charges_e": {"Pb": 1.61, "In": 0.98, "Ga": 2.18, "F": -0.79}, "mean_basin_volumes_Å3": {"Pb": 23.7, "In": 31.3, "Ga": 6.6, "F": 16.7}}, "structure": {"cell": {"a": 5.991, "c": 5.311}, "sites": [["Pb", "1a", 0, 0, 0], ["In", "1d", "1/3", "2/3", 0.5], ["Ga", "1e", "2/3", "1/3", 0], ["F", "6l", 0.4, 0.0747, 0.7976]], "relaxed_in": "r²SCAN", "starting_structure": "a calculated one from the Alexandria database"}, "ground_state": {"method": "r²SCAN", "program": "our DFT code", "energy_above_hull_meV_per_atom": 93, "magnetic_order": "none"}, "notes_on_the_results": {"notes": ["The basins leave out 2% of the cell, where the density is under 0.001 electrons per bohr³."]}, "run_times": {"this_property": ["Our DFT code, r²SCAN single point with Bader charges (9 atoms, 7×7×7 k-mesh): 23 s on 4 vCPUs (Intel Xeon)."]}}